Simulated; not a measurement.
{"material": "amorphous SiO₂/largely crystalline HfO₂ with an oxide layer of 50% Al and 50% Dy, at 3.6×10¹⁴ cations/cm²", "family": "thinner and thicker dipole layers between amorphous silica and largely crystalline hafnia", "design": {"dopant": "Al", "codopant": "Dy", "share": 50, "cations": 4}, "added_cations_1e14_per_cm2": {"Al": 1.81, "Dy": 1.81}, "method": "Learned potentials made this structure. NEP89 quenched the two films, and PET-MAD relaxed them, and then, with every mass set to 25 u, melted the middle of the stack at 5000 K, held it at 3200 K for 4.5 ps, cooled it to 1400 K in 9 ps and then to 100 K, and relaxed it. r²SCAN in our DFT code at 500 eV (PAW, Γ point, dipole correction) then relaxed it for up to 12 steps, towards 0.12 eV/Å. Atoms tagged 0 stayed where the potentials put them, and those tagged 2 moved as one body. The undoped stacks' and crystalline oxides' values were calculated beforehand in our DFT code, with the same PAW files. A threshold shift is the vacuum step of a blank, which is the same stack with a layer of HfO₂, less this stack's. The learned potential is poor for open 4f shells, so it melted Y in place of Dy, and only the DFT relaxation tells the two apart. There Dy is trivalent, with its 4f electrons held in the core, so their levels are left out of the gap. The blank's layer has as many cations as this one. What HSE06 adds to the blank is taken from a blank with eight. No cell was tested for whether bonds still join the silica to the hafnia.", "check_against_measurements": {"summary": "At these doses this method failed its check, on La, Al and Y. With 4 cations their shifts from the blank were 0.165 V off (root mean square), where predicting no shift gives 0.166, and with 12 they were 0.37 V off, against 0.29. From the stack with no layer, which wasn't the check's zero, they were 0.05 and 0.20 V off. At both doses the three came out in the measured order, and differences between them were 0.04 and 0.31 V off, against 0.26 and 0.47 for predicting none. The measured values were interpolated or scaled from other doses. The other elements, and the gap, thickness and energy, are unchecked.", "properties": {}}, "limits": "There is no silicon channel, gate metal or fixed charge, and the layer was put at the interface by hand. The potentials have no explicit long-range electrostatics. PET-MAD's energies favour large dipoles more than r²SCAN's do, so it probably exaggerates differences between layers. The slab's free faces can set its gap. The melt's height is fixed by an assumed volume for each oxide, which the added thickness mostly repeats.", "caution": "Some of these results are doubtful; see the notes after them.", "zero_of_the_shifts": "The blank only adds HfO₂ to HfO₂, which should shift nothing, yet its vacuum step lies 0.21 ± 0.05 V from that of the stack with no layer, for an unknown cause. So the zero of these shifts is unsure by about that much, and those from the blank were mostly more negative than the measured ones. This layer's mean shift is negative from the blank and positive from the stack with no layer, so the calculation doesn't show which way it moves a threshold.", "cells": 124, "threshold_shift_V": {"mean": -0.112, "standard_error": 0.088}, "added_thickness_angstrom": {"mean": 1.168, "standard_error": 0.024}, "slab_gap_r2SCAN_plus_HSE06_opening_eV": {"mean": 4.961, "standard_error": 0.061}, "energy_per_cation_from_crystalline_oxide_eV": {"mean": 0.138, "standard_error": 0.061}, "single_cells_shifts_V": [-0.08, -2.63, 0.15, 1.77, 1.16, -0.09, 1.37, 0.9, -0.45, 0.0, -0.33, -0.15, -1.42, -1.45, -0.01, 0.92, 0.51, -0.21, 0.39, 0.02, -0.52, 0.44, 0.85, -0.97, 0.48, 0.94, -1.01, -0.12, -1.1, 0.22, 0.68, -0.03, -0.84, -0.6, -0.0, -0.23, 1.15, -0.48, -1.18, -0.85, -0.08, 0.17, -0.83, 0.92, 1.16, -0.44, -0.81, 0.16, -0.62, -0.3, -1.38, 0.47, -0.61, 0.35, -0.67, -1.99, 1.63, -0.63, 1.03, -2.01, 0.03, -0.92, 1.46, 0.33, -2.28, 1.34, 1.41, 0.16, -0.49, 1.91, 0.02, 0.02, -0.19, -0.01, -0.79, 0.17, 0.85, 0.55, -0.86, 0.68, -0.55, -1.01, -3.53, -0.94, -0.06, 0.25, 1.15, 0.33, -1.52, 2.45, -0.6, -0.4, -1.13, -1.48, -0.72, -1.43, -0.16, -0.44, -0.58, -0.67, -0.19, -1.62, 0.29, 0.37, 0.07, -0.26, 0.9, 0.2, -0.41, 0.29, 0.14, 0.49, -1.43, 1.73, 2.53, -1.08, -0.19, -0.21, 0.15, 0.03, -0.99, 0.34, 0.4, -0.51], "report": "Means over 124 cells, each ± its standard error. Learned potentials melted, quenched and relaxed them, and r²SCAN relaxed their middles further.\nLeft out: 2 because an atom of the melt reached an outer face; 2 because the gap was under 0.2 eV.\nThreshold shift from the blank: −0.11 ± 0.09 V. Single cells scatter by 0.98 V, with quartiles of −0.67, −0.08 and +0.39 V.\nThat is a dipole of −0.08 ± 0.06 D for each added cation, counted positive where the hafnia's side is positive.\nFrom the stack with no layer, the shift would be +0.10 ± 0.09 V. At this dose that zero came nearer the measurements, on the three elements that were compared. The two zeros give opposite signs here.\nFormal ionic charges on the same atoms, with no electronic screening, would give +0.10 ± 0.33 V from the blank.\nIn 4 of the cells, HSE06 at fixed atoms moves the shift by +0.00 ± 0.03 V. That isn't included.\nMeasured with Al alone, in other stacks: +40 mV for each 10¹⁴/cm² (Suarez-Segovia et al., IEEE Electron Device Letters), and +0.12 V for 0.56 nm of its oxide (Zheng et al., IEEE Transactions on Electron Devices, 2022).\nMeasured with Dy alone, in other stacks: about −0.25 V from a 1 nm cap, of which an unknown share reached the interface (Van Elshocht et al., Journal of Vacuum Science and Technology B 27, 209, 2009).\nAl: effective coordination number 4.1, with Al–O bonds of 1.79 Å. Of its oxygens, 43% also bind Si and 62% Hf. Its depths have a standard deviation of 1.8 Å.\nDy: effective coordination number 4.9, with Dy–O bonds of 2.24 Å. Of its oxygens, 47% also bind Si and 65% Hf. Its depths have a standard deviation of 1.6 Å.\nAgainst the stack with no layer, Si–O–Si bridges change by −1.7 ± 0.2 a cell, and oxygens on just one Si by +3.5 ± 0.4. Against the blank, whose HfO₂ itself opens about two bridges, they change by −0.1 ± 0.2 and +0.3 ± 0.4.\nThickness added to the stack with no layer: +1.17 ± 0.02 Å. The melt was held 1.16 Å taller, by an assumed 31.9 Å³ for each added cation with its oxygen, so this thickness mostly repeats an input.\nGap of the whole slab: 4.96 ± 0.06 eV, against 5.14 in the blank. It is r²SCAN's mean of 3.91 eV, plus the 1.05 eV that HSE06 adds in 4 of the cells.\nIn r²SCAN the highest filled state lies 95% on O, with 31% in the two unmelted outer layers. In r²SCAN the lowest empty state lies 49% on Hf, 44% on O, with 65% in the two unmelted outer layers. A state's shares are as our DFT code divides it among the atoms, and another division would give other shares.\nEnergy to take in a cation from Al₂O₃ (space group 167, relaxed in r²SCAN in VASP) and Dy₂O₃ (space group 206, relaxed in r²SCAN in VASP): +0.14 ± 0.06 eV. It includes what the fast quench leaves in the glass.\nThe learned potential is poor for open 4f shells, so it melted Y in place of Dy, and only the DFT relaxation tells the two apart. There Dy is trivalent, with its 4f electrons held in the core, so their levels are left out of the gap.\nThe blank's layer has as many cations as this one. What HSE06 adds to the blank is taken from a blank with eight. No cell was tested for whether bonds still join the silica to the hafnia.\nr²SCAN's root mean square force on the melted atoms was 0.18 eV/Å before it relaxed them. The largest force left in a cell has a median of 0.10 eV/Å, and is at most 1.88.", "notes_on_the_results": {"known_limit": "Where our DFT code holds a lanthanide's 4f shell in the core, it uses pslibrary's PAW files with an added f projector. That projector was set by agreement with VASP, so a repeat in VASP isn't wholly independent. "}, "run_times": ["melt and quench of 2 cells with the learned potential PET-MAD, 64 runs (154 atoms): 1,965 to 4,939 s each on 4 vCPUs (AMD EPYC, Intel Xeon).", "r²SCAN relaxation in our DFT code, 126 runs (154 atoms): 100 to 594 s each on 16 vCPUs (AMD EPYC, Intel Xeon).", "HSE06 single point in our DFT code, 4 runs (154 atoms): 413 to 609 s each on 16 vCPUs (AMD EPYC)."]}